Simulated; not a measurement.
{"formula": "YSnF7", "space_group": "P2_1", "property": "surface energy and band edges", "of": {"face": "(1 0 0)", "termination": "F, with F at 0.12 Å and F at 1.14 Å beneath it as cut"}, "method": {"name": "r²SCAN on a slab, with HSE06 for the band edges that are marked so", "program": "dft", "known_error": "In our tests on ten faces, ionisation energies were on average 0.4 eV off in HSE06 and 0.8 in r²SCAN, and up to 1.1 and 1.7 too low (MgO), and seven faces' affinities 0.3 and 0.4 eV off on average, and up to 0.9 and 1.2; the surface energy is untested."}, "notes": ["The band edges are the crystal's own, and leave out the face's states in the gap.", "The cut isn't flat, but goes round some atoms.", "The cut breaks 8.7 Y–F (2.23 to 2.27 Å) bonds per nm², for the two new faces together.", "The slab is bare and stoichiometric. A learned potential (PET-OMat) chose its cut and starting positions, from which r²SCAN relaxed it, with its middle held. A reconstruction may have been missed.", "The values leave out spin–orbit coupling.", "The remaining notes are on the crystal's structure and ground state.", "A real form can lie above another if it is made at high pressure or temperature. DFT can also misrank two forms, as r²SCAN puts rutile above anatase, and hcp Co above bcc.", "The gap of a halide in r²SCAN is typically 25 to 35% too narrow, by our tests."], "caution": "Some of these results are doubtful; see the notes after them.", "values": {"surface_energy_J_per_m2": 0.69, "ionisation_energy_eV": 10.84, "electron_affinity_eV": 4.78, "ionisation_energy_hse06_eV": 11.98, "electron_affinity_hse06_eV": 4.48, "gap_at_face_eV": 4.97, "filled_surface_states_above_valence_top_eV": 1.09, "tensile_surface_stress_averaged_over_directions_N_per_m": 1.5, "outer_atoms_move_out_from_slab_middle_A": {"F": 0.06}}, "structure": {"cell": {"a": 5.962, "b": 5.681, "c": 8.134, "beta": 102.74}, "sites": [["Y", "2a", 0.1563, 0, 0.1884], ["Sn", "2a", 0.3123, -0.0084, 0.7258], ["F", "2a", 0.0553, 0.2149, 0.706], ["F", "2a", 0.0384, 0.2972, 0.0192], ["F", "2a", 0.1074, 0.7143, 0.708], ["F", "2a", 0.2666, 0.9982, 0.4797], ["F", "2a", 0.3691, 0.991, 0.973], ["F", "2a", 0.4546, 0.7439, 0.2591], ["F", "2a", 0.4339, 0.2673, 0.2674]], "relaxed_in": "r²SCAN", "starting_structure": "a measured one from the Crystallography Open Database", "slab": {"atoms": 54, "thickness_A": 17.4, "surface_cell": {"a": 5.68, "b": 8.13, "gamma": 90.0}}}, "ground_state": {"method": "r²SCAN", "program": "dft", "energy_above_hull_meV_per_atom": 8, "magnetic_order": "none"}, "notes_on_the_results": {"notes": ["The gap is wider than any in our tests, so the band edges may be off by more than in those.", "The remaining notes are on the crystal's structure and ground state.", "The crystal lies 8 meV per atom above another structure of this formula, one from the Materials Project in space group P2_1/c."]}, "run_times": {"this_property": ["The learned potential PET-OMat, first guess at the structure, which DFT may not use (18 atoms): 14 s on 4 vCPUs (AMD EPYC).", "The learned potential PET-OMat, screening and relaxations of candidate slabs, 3 runs (at most 128 atoms): from 4.3 min (1 face) to 21 min (12 faces) on 16 vCPUs (AMD EPYC), summing to 32 min.", "r²SCAN relaxation in a fixed cell, 6 runs (cell with vacuum): from 15 s (54 atoms, 9 k-points, 5 steps) to 42 s (54 atoms, 6 k-points, 11 steps) on 16 vCPUs (AMD EPYC), summing to 2.4 min.", "r²SCAN single point, 6 runs (cell with vacuum): from 17 s (36 atoms, 12 k-points) to 23 s (54 atoms, 12 k-points) on 16 vCPUs, summing to 2.0 min.", "r²SCAN single point, 5 runs: from 18 s (18 atoms, 60 k-points) to 33 s (36 atoms, 6 k-points, cell with vacuum) on 4 vCPUs (AMD EPYC), summing to 2.0 min.", "r²SCAN single point with band energies, 3 runs (54 atoms, cell with vacuum): from 44 s to 50 s (both of those: 12 k-points, bands at 22 k-points) on 16 vCPUs (AMD EPYC), summing to 2.3 min.", "r²SCAN single point with band energies, 2 runs (18 atoms, bands at 1 k-point): 11 s (24 k-points) and 13 s (30 k-points) on 4 vCPUs (AMD EPYC).", "HSE06 single point (18 atoms, 24 k-points): 16 s on 16 vCPUs (AMD EPYC).", "HSE06 single point, 2 runs (36 atoms, cell with vacuum): 49 s (9 k-points) and 55 s (6 k-points) on 16 vCPUs (AMD EPYC).", "Together these used 11 vCPU-hours.", "These runs were for 3 cuts of its faces together."]}}